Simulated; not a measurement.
{"formula": "Cs2Li3Br5", "space_group": "C2/m", "property": "effective masses", "method": {"name": "r²SCAN+rVV10 without spin–orbit coupling or phonons, as the bare bands' conductivity masses, averaged over each edge's carriers at 300 K", "program": "The DFT code and BoltzTraP2 26.3.1", "known_error": "In our tests against HSE06 with spin–orbit coupling, r²SCAN's mean masses were 8% off for the electrons of 12 semiconductors and 13% off for the holes of nine, which were mostly too light."}, "notes": ["A carrier's mass is the harmonic mean over directions.", "The distance to the next band is the least at one k-point, among the states within 0.1 eV of the edge.", "The remaining notes are on the crystal's structure and ground state.", "The gap of a halide in r²SCAN+rVV10 is typically 25 to 35% too narrow, by our tests."], "structure": {"cell": {"a": 15.657, "b": 4.296, "c": 9.98, "beta": 115.28}, "sites": [["Cs", "4i", 0.1875, 0, 0.7261], ["Li", "2a", 0, 0, 0], ["Li", "4i", 0.4514, 0, 0.7062], ["Br", "2d", 0, 0.5, 0.5], ["Br", "4i", 0.134, 0, 0.3028], ["Br", "4i", 0.4015, 0, 0.0607]], "relaxed_in": "r²SCAN+rVV10", "starting_structure": "a calculated one from the Materials Project"}, "values": {"electron_mass_mₑ": 0.39, "electron_masses_by_direction_mₑ": {"along b": 0.36, "at 5° from a": 0.38, "at 5° from the normal to the ab plane": 0.41}, "electron_density_of_states_mass_mₑ": 0.38, "effective_density_of_conduction_states_at_300_K_per_cm3": 5.8e+18, "conduction_bottom_at": "Γ", "distance_to_the_next_conduction_band_eV": 0.78, "hole_mass_mₑ": 1.9, "hole_masses_by_direction_mₑ": {"along c": 0.82, "normal to the bc plane": 5.3, "along b": 5.6}, "hole_density_of_states_mass_mₑ": 2.4, "effective_density_of_valence_states_at_300_K_per_cm3": 9.4e+19, "valence_top_at": "Γ", "distance_to_the_next_valence_band_eV": 0.13}, "ground_state": {"method": "r²SCAN+rVV10", "program": "dft", "energy_above_hull_meV_per_atom": 7, "magnetic_order": "none"}, "run_times": {"this_property": ["r²SCAN+rVV10 single point with band energies, 5 runs (10 atoms, 36 k-points): from 8 s (bands at 320 k-points) to 11 s (bands at 238 k-points) on 16 vCPUs, summing to 46 s.", "r²SCAN+rVV10 single point with band energies (10 atoms, 36 k-points, bands at 5 k-points): 6 s on 4 vCPUs (AMD EPYC).", "BoltzTraP2, band interpolation and Boltzmann transport (10 atoms, 7 bands, 426 irreducible k-points): 31 s on 4 vCPUs (Intel Xeon).", "Together these used 15 vCPU-minutes."]}}